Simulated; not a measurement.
{"formula": "SrMgCu2Zn2", "space_group": "P-3m1", "property": "optical response and colour of a metal", "method": {"name": "r²SCAN", "program": "dft", "known_error": "In our tests on 21 metals, its reflectance near 633 nm missed the measured one by 4 percentage points in the median, but by 19 to 28 in copper, TiN and AuAl₂, and in an earlier test by 38 in VN."}, "notes": ["The spectrum is that of independent particles, without local fields or spin–orbit coupling. The free electrons' damping isn't calculated, but taken as 0.1 eV. The transitions between bands are smeared by 0.1 eV, and their lifetimes, which would smooth peaks and dips, are left out.", "A reflectance is a flat surface's at normal incidence, and the colour is that of its mirror reflection in daylight. They and ε are means over polarisations. The film is free-standing and has that mean ε, and the sunlight is AM1.5G. The sphere is far smaller than the wavelength, and a value for a range is a mean over photon energy. The dip is the lowest clear local minimum from 390 to 750 nm, and its place is only rough.", "r²SCAN puts the filled d bands of Cu too high, so any transitions from them begin too low, in a true metal by some tenths of an eV.", "The lowest plasmon is taken as the first energy at which ε₁ rises through zero with an ε₂ under 2, or under 5 if that zero is sharp. The strongest peak of energy loss can lie far higher. Over 8 eV ε₁ often grazes zero, so the plasmon can be many eV wide, and another zero could have counted. Its energy hasn't been tested against measurement."], "values": {"unscreened_plasma_energy_of_free_electrons_eV": 6.03, "least_unscreened_plasma_energy_over_polarisations_eV": 3.43, "polarisation_of_plasmon_and_onset": "across c", "lowest_plasmon_eV": 10.73, "interband_onset_eV": null, "reflectance_percent": {"450 nm": 53, "550 nm": 70, "633 nm": 79, "650 nm": 79}, "permittivity_at_633_nm": {"ε1": -11, "ε2": 14}, "dip_in_reflectance": {"wavelength_nm": 520, "reflectance_percent": 50}, "interband_ε2": {"0.5 eV": 19, "0.75 eV": 12, "1 eV": 22, "1.25 eV": 19, "1.5 eV": 18, "2 eV": 12, "3 eV": 11, "5 eV": 3.7}, "plasmonic_quality_−ε1/ε2_at_633_nm": 0.79, "colour_CIELAB": {"L*": 86, "a*": 9, "b*": 12, "C*": 15}, "sunlight_absorbed_by_an_opaque_piece_percent": 29, "daylight_through_a_10_nm_film_percent": 33, "width_of_hyperbolic_range_eV": 0.47, "absorption_of_a_small_sphere_in_water_um2_per_um3": {"400 to 700 nm": 22, "700 to 1350 nm": 2.4}, "mean_interband_ε2_from_800_to_2500_nm": 18}, "structure": {"cell": {"a": 4.315, "c": 7.202}, "sites": [["Sr", "1a", 0, 0, 0], ["Mg", "1b", 0, 0, 0.5], ["Cu", "2d", "1/3", "2/3", 0.3258], ["Zn", "2d", "1/3", "2/3", 0.6828]], "relaxed_in": "r²SCAN", "starting_structure": "a calculated one from the Alexandria database"}, "ground_state": {"method": "r²SCAN", "program": "dft", "energy_above_hull_meV_per_atom": 18, "magnetic_order": "none"}, "notes_on_the_results": {"notes": ["The free electrons' plasma energy is 6.03 eV (7.0 across c and 3.4 along c). The plasmon is given for light polarised across c, where the crystal conducts best. With the transitions between bands, the lowest plasmon lies at 10.73 eV, where that polarisation's ε₁ rises through zero and ε₂, with the free electrons' part, is 0.84.", "Up to 8 eV, the mean ε₂ of the transitions between bands has a local peak of 24 at 1.1 eV. For light polarised across c, the ε₂ of the transitions between bands is already over 1 at 0.3 eV, the lowest energy that is looked at, so no onset is given. A clear window, in which it stays under 1 just above the plasmon, is looked for only where the plasmon lies under 5 eV.", "At 633 nm, by axis, ε is −15 + 4.6i across c and −4.5 + 34i along c. Depending on the polarisation, it reflects 87% across c and 64% along c, a contrast of 22 points by the unrounded values.", "Between 0.5 and 5 eV, a small sphere of it in water absorbs with its most prominent peak at 2.31 eV, where its cross-section for each volume is 50 μm² per μm³ and ε is −4.0 + 3.4i for the polarisation that absorbs most. By 5 eV that cross-section has risen further, to 144. The sphere's plasmon needs ε₁ near −3.5 and a small ε₂.", "From 0.88 eV to 1.35 eV the crystal is hyperbolic: ε₁ is negative for one polarisation and positive for another, and in both larger in size than ε₂. The loss matters least at 1.28 eV, where ε is −40 + 21i across c and 37 + 18i along c. Its lower end is set by the positive ε₁, and just beyond it ε is 5.6 + 6.0i along c. Its upper end is set by the positive ε₁, and just beyond it ε is 32 + 35i along c."]}, "run_times": {"this_property": ["r²SCAN single point with independent-particle optics (6 atoms, 600 k-points, 82 bands, k·p interpolation between the k-points): 63 s on 4 vCPUs (Intel Xeon)."]}}